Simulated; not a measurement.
{"formula": "RbLiV2O6", "space_group": "C2/c", "property": "band gap", "method": {"name": "HSE06, without phonons or spin–orbit coupling, but for the values that name the coupling", "program": "dft"}, "notes": ["HSE06's band edges were sought on its k-mesh, at points where the ground state's bands lie at or near their edges, and where its own levels pointed to a narrower gap. So a place that symmetry doesn't fix is usually taken from those bands, and is only rough.", "Coordinates of k are in the reciprocal axes of the conventional cell."], "structure": {"cell": {"a": 10.037, "b": 11.708, "c": 5.826, "beta": 109.46}, "sites": [["Rb", "4e", 0, 0.1116, 0.25], ["Li", "4e", 0, 0.7739, 0.25], ["V", "8f", 0.1832, 0.4207, 0.1572], ["O", "8f", 0.0893, 0.306, 0.0519], ["O", "8f", 0.1466, 0.1116, 0.756], ["O", "8f", 0.151, 0.4741, 0.424]], "relaxed_in": "r²SCAN", "starting_structure": "a calculated one from the Alexandria database"}, "values": {"band_gap_eV": 4.39, "gap_type": "indirect", "valence_top_at": "near k = (0.58, 0, 0.33)", "conduction_bottom_at": "zone-boundary point k = (0, 1, 0)", "least_direct_gap_eV": 4.46, "least_direct_gap_at": "zone-boundary point k = (0, 1, 0)", "band_gap_with_spin_orbit_eV": 4.39}, "ground_state": {"method": "r²SCAN", "program": "dft", "energy_above_hull_meV_per_atom": 34, "band_gap_eV": 3.22, "magnetic_order": "none"}, "notes_on_the_results": {"notes": ["Spin–orbit coupling doesn't change the gap in r²SCAN on this structure, and so is taken not to change HSE06's."], "on_the_method": {"known_error": "In our tests on 35 oxides of early transition metals to which it gave over 4 eV, HSE06's gap was always wider than the measured one, mostly an edge of absorption, by 1.0 eV on average."}}, "run_times": {"this_property": ["HSE06 single point with band energies (20 atoms, 24 k-points, bands at 4 k-points): 12 s on 16 vCPUs (AMD EPYC).", "r²SCAN+SOC single point with band energies (20 atoms, 36 k-points, with a search for the band edges over many further k-points): 7 s on 16 vCPUs (AMD EPYC).", "Together these used 5.1 vCPU-minutes.", "Of these, the runs added for a study of the band edges with spin–orbit coupling (methods run: r²SCAN+SOC) used 1.9 vCPU-minutes.", "A calculation may also rest on runs that weren't added for it."]}}